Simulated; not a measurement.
{"formula": "Au2PdSn", "space_group": "P4/mmm", "property": "optical response and colour of a metal", "method": {"name": "r²SCAN", "program": "dft", "known_error": "In our tests on 21 metals, its reflectance near 633 nm missed the measured one by 4 percentage points in the median, but by 19 to 28 in copper, TiN and AuAl₂, and in an earlier test by 38 in VN."}, "notes": ["The spectrum is that of independent particles, without local fields or spin–orbit coupling. The free electrons' damping isn't calculated, but taken as 0.1 eV. The transitions between bands are smeared by 0.1 eV, and their lifetimes, which would smooth peaks and dips, are left out.", "A reflectance is a flat surface's at normal incidence, and the colour is that of its mirror reflection in daylight. They and ε are means over polarisations. The film is free-standing and has that mean ε, and the sunlight is AM1.5G. The sphere is far smaller than the wavelength, and a value for a range is a mean over photon energy. The dip is the lowest clear local minimum from 390 to 750 nm, and its place is only rough.", "r²SCAN puts the filled d bands of Au too high, so any transitions from them begin too low, in a true metal by some tenths of an eV.", "The lowest plasmon is taken as the first energy at which ε₁ rises through zero with an ε₂ under 2, or under 5 if that zero is sharp."], "values": {"unscreened_plasma_energy_of_free_electrons_eV": 6.66, "polarisation_of_plasmon_and_onset": "none, as they are those of the mean ε", "lowest_plasmon_eV": null, "interband_onset_eV": null, "reflectance_percent": {"450 nm": 46, "550 nm": 45, "633 nm": 55, "650 nm": 57}, "permittivity_at_633_nm": {"ε1": -4.8, "ε2": 12}, "dip_in_reflectance": {"wavelength_nm": 510, "reflectance_percent": 44}, "interband_ε2": {"0.5 eV": 49, "0.75 eV": 32, "1 eV": 22, "1.25 eV": 18, "1.5 eV": 15, "2 eV": 11, "3 eV": 14, "5 eV": 6.8}, "plasmonic_quality_−ε1/ε2_at_633_nm": 0.41, "colour_CIELAB": {"L*": 74, "a*": 7, "b*": 1, "C*": 7}, "sunlight_absorbed_by_an_opaque_piece_percent": 35, "daylight_through_a_10_nm_film_percent": 36, "width_of_hyperbolic_range_eV": 0.0, "absorption_of_a_small_sphere_in_water_um2_per_um3": {"400 to 700 nm": 19, "700 to 1350 nm": 5.4}, "mean_interband_ε2_from_800_to_2500_nm": 26}, "structure": {"cell": {"a": 4.078, "c": 4.289}, "sites": [["Au", "2e", 0, 0.5, 0.5], ["Pd", "1a", 0, 0, 0], ["Sn", "1c", 0.5, 0.5, 0]], "relaxed_in": "r²SCAN", "starting_structure": "a calculated one from the Alexandria database"}, "ground_state": {"method": "r²SCAN", "program": "dft", "energy_above_hull_meV_per_atom": 101, "magnetic_order": "none"}, "notes_on_the_results": {"notes": ["The free electrons' plasma energy is 6.66 eV (6.7 across c and 6.6 along c). The mean ε₁ first rises through zero at 2.35 eV, but with an ε₂ of 11 that is too damped to count as a plasmon. The mean ε has no plasmon up to 24 eV.", "Up to 8 eV, the mean ε₂ of the transitions between bands has a local peak of 15 at 3.1 eV. It is already over 1 at 0.3 eV, the lowest energy that is looked at, so no onset is given.", "At 633 nm, depending on the polarisation, it reflects 56% across c and 53% along c, a contrast of 4 points by the unrounded values.", "The absorption of a small sphere of it in water has no strong, clear peak between 0.5 and 5 eV, but rises to 68 μm² per μm³ by 5 eV. The sphere's plasmon needs ε₁ near −3.5 and a small ε₂.", "From 2.24 eV to 3.17 eV, ε₁ is negative for one polarisation and positive for another. But to count as hyperbolic it has to be larger in size than ε₂ in both, and no such range is 0.05 eV wide. Within that stretch it comes nearest at 3.07 eV, where ε is −2.2 + 14i across c and 2.8 + 17i along c."]}, "run_times": {"this_property": ["r²SCAN single point with independent-particle optics (4 atoms, 810 k-points, 405-point k-mesh for the optics, 64 bands, k·p interpolation between the k-points): 41 s on 4 vCPUs (Intel Xeon)."]}}